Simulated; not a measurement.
{"formula": "Hf2Nb4C3As3", "space_group": "C2/c", "property": "plasma frequency and Fermi velocity", "method": {"name": "r²SCAN", "program": "The DFT code and BoltzTraP2 26.3.1", "known_error": "In our tests on 28 metals, its plasma frequencies missed the measured ones by 13% in the median and were mostly too high, most of all in the magnets Fe and FeSn, at 1.7 and 2.6 times the measured."}, "notes": ["BoltzTraP2 interpolated the bands from 1145 irreducible k-points. The sums over the Fermi surface are at 300 K, without spin–orbit coupling. The plasma frequency is Drude's, unscreened. All electrons are taken to have one mean free path λ, which isn't calculated. Correlations that make electrons heavier are left out."], "values": {"plasma_frequency_eV": 3.07, "rms_fermi_velocity_1e5_m_per_s": 4.69, "resistivity_times_mean_free_path_1e-16_ohm_m2": 25.7, "lowest_plasma_frequency_eV": 2.83, "highest_plasma_frequency_eV": 3.2, "resistivity_times_mean_free_path_along_best_axis_1e-16_ohm_m2": 23.3, "resistivity_times_mean_free_path_along_worst_axis_1e-16_ohm_m2": 30.6}, "structure": {"cell": {"a": 10.098, "b": 5.839, "c": 12.497, "beta": 105.6}, "sites": [["Hf", "8f", 0.0493, 0.0829, 0.8987], ["Nb", "8f", 0.1144, 0.4167, 0.0935], ["Nb", "8f", 0.2189, 0.4167, 0.4066], ["C", "4c", 0.25, 0.25, 0], ["C", "8f", 0.0826, 0.2477, 0.4999], ["As", "4e", 0, 0.5746, 0.25], ["As", "8f", 0.1712, 0.0884, 0.2498]], "relaxed_in": "r²SCAN", "starting_structure": "a calculated one from the Open Quantum Materials Database"}, "ground_state": {"method": "r²SCAN", "program": "dft", "energy_above_hull_meV_per_atom": 1, "magnetic_order": "none"}, "notes_on_the_results": {"notes": ["The plasma frequency is 3.20 eV at 10° from a, 3.16 along b and 2.83 at 10° from the normal to the ab plane, with a root mean square of 3.07. On their own k-mesh, these sums have 0.24 states per eV and atom at the Fermi level.", "The resistivity times λ is 23.3 × 10⁻¹⁶ Ω m² at 11° from a, 24.4 along b and 30.6 at 11° from the normal to the ab plane, with a harmonic mean of 25.7."]}, "run_times": {"this_property": ["r²SCAN single point with band energies, 8 runs (24 atoms, 144 k-points): from 20 s (bands at 72 k-points) to 4.0 min (bands at 572 k-points) on 16 vCPUs, summing to 17 min.", "BoltzTraP2, band interpolation and Boltzmann transport, 4 runs (24 atoms, 10 bands): from 3 s (72 irreducible k-points) to 7 s (1,145 irreducible k-points) on 4 vCPUs (AMD EPYC), summing to 17 s.", "Together these used 4.5 vCPU-hours."]}}